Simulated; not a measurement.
{"formula": "Cd4Be3Si3O12Se", "space_group": "P-43n", "property": "electric field gradients and quadrupole couplings", "method": {"name": "r²SCAN", "program": "dft", "known_error": "In our tests on 74 crystals, 83 quadrupole couplings of various elements lay typically 10% from the measured ones, and within 25% four times in five, though small ones can be far off."}, "notes": ["The gradients are for atoms at rest. Vzz is the tensor's principal value of largest size. A coupling is the size of eQVzz/h, for the isotope's tabulated quadrupole moment Q (Stone, IAEA, INDC(NDS)-0833, 2021).", "The remaining notes are on the crystal's structure and ground state.", "The gap in r²SCAN is typically 20 to 30% too narrow, by our tests."], "values": {"sites": {"Cd": {"Vzz_1e21_V_per_m2": -2.81, "asymmetry": 0.0}, "Be": {"Vzz_1e21_V_per_m2": -0.015, "asymmetry": 0.0, "isotope": "9Be", "quadrupole_coupling_size_MHz": 0.019, "highest_NQR_line_MHz": 0.009}, "Si": {"Vzz_1e21_V_per_m2": 0.37, "asymmetry": 0.0}, "O": {"Vzz_1e21_V_per_m2": -5.19, "asymmetry": 0.75, "Vzz_axis": "at 84° to its shortest bond (to Be)", "isotope": "17O", "quadrupole_coupling_size_MHz": 3.22, "highest_NQR_line_MHz": 0.887}, "Se": {"Vzz_1e21_V_per_m2": 0.0}}}, "structure": {"cell": {"a": 8.516}, "sites": [["Cd", "8e", 0.1767, 0.1767, 0.1767], ["Be", "6c", 0.25, 0.5, 0], ["Si", "6d", 0.25, 0, 0.5], ["O", "24i", 0.0679, 0.3552, 0.645], ["Se", "2a", 0, 0, 0]], "relaxed_in": "r²SCAN", "starting_structure": "a calculated one from the Materials Project"}, "ground_state": {"method": "r²SCAN", "program": "dft", "energy_above_hull_meV_per_atom": 0, "magnetic_order": "none"}, "notes_on_the_results": {"notes": ["By Löwdin's projections, O's p orbital along the axis of Vzz holds 1.82 electrons, and the two across it 1.69 each on average. These counts move charge from anions to cations, so they compare only between sites with like neighbours, and to about 0.03 electron. In our tests an imbalance of under 0.2 electron followed the gradient poorly."]}, "run_times": {"this_property": ["r²SCAN single point with electric field gradients (46 atoms, 54 k-points): 34 s on 4 vCPUs (AMD EPYC).", "r²SCAN single point (46 atoms, 54 k-points): 55 s on 4 vCPUs (AMD EPYC).", "Together these used 5.9 vCPU-minutes."]}}